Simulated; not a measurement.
{"formula": "Sr2V3O8(OH)", "space_group": "P2_1/m", "property": "orbital make-up of the electronic states", "method": {"name": "r²SCAN+U (U = 1 eV on V), with Löwdin's projections of the states", "program": "our DFT code", "known_error": "In our tests on eleven compounds of Cr to Ni, VASP's U, which acts on other orbitals than our DFT code's, gave the d states 1 to 9 points more of the valence edge, in one made the lowest empty state another band's, and moved the d states' centre up by up to 0.4 eV and the anion's p down by up to 0.6 in the five where those were compared, while another choice of orbitals often changes a share by 10 to 60% of itself."}, "notes": ["Our DFT code projects the states on free atoms' orbitals, made orthogonal by Löwdin's method, and our own script averages over energy, so counts and shares are approximate.", "A shell's centre is the mean energy of the middle 80% of its filled states, over all its element's atoms, and its marks are the means around their 10% and 90% points. Its count includes its share of the bonds, so a formally empty shell has one too.", "What a shell has below the lowest energy that is counted, as in the 2s bands of N, O and F, is left out, so its count can be short.", "Energies are from the valence-band top, and states are counted down to −12 eV. A shell may have gaps between its marks, so its centre is a mean and needn't be a level. Weight in a distant band can pull a mark far out, and the centre too.", "The U lowers the filled states of the shell that it acts on and raises the empty ones, so these figures depend on its size.", "The shares of the highest filled and the lowest empty state are means over any states that are degenerate with them. Those within 0.3 eV can differ, since a flatter band nearby can outweigh that state.", "The rest of the states lies in shells that aren't named, such as most elements' outer s, or in no orbital, as between the atoms. Most metals' empty p shells aren't projected on, so their neighbours' counts and shares take in part of that weight.", "The empty d shell of Sr is projected on for the shares, and not for the counts.", "The d shell of Sr is wide enough to take in part of the neighbours' states, so its weight in the filled states can be too high.", "The remaining notes are on the crystal's structure and ground state.", "In our tests on oxides, the gap in r²SCAN with a U missed measured ones by 0.5 eV on average, and was about as often too wide as too narrow.", "r²SCAN+U can choose the wrong magnetic order, or give one to a crystal that really has none."], "caution": "The crystal's structure or ground state is in some doubt; see the notes after the results.", "values": {"filled_shells": {"V 3d": {"electrons_per_atom": 3.0, "centre_eV": -3.94, "lower_mark_eV": -5.4, "upper_mark_eV": -0.2}, "O 2p": {"electrons_per_atom": 4.9, "centre_eV": -3.66, "lower_mark_eV": -5.4, "upper_mark_eV": -2.1}, "H 1s": {"electrons_per_atom": 0.3, "centre_eV": -7.47, "lower_mark_eV": -7.9, "upper_mark_eV": -5.4}}, "shares_within_0.3_eV_of_the_valence_band_top_percent": {"V 3d": 80, "O 2p": 18, "the rest": 2}, "shares_within_0.3_eV_of_the_conduction_band_bottom_percent": {"V 3d": 87, "O 2p": 11, "Sr 4d": 1, "the rest": 1}, "shares_of_the_highest_filled_state_percent": {"V 3d": 77, "O 2p": 20, "Sr 4d": 1, "the rest": 2}, "shares_of_the_lowest_empty_state_percent": {"V 3d": 89, "O 2p": 10, "Sr 4d": 1, "the rest": 1}}, "structure": {"cell": {"a": 7.611, "b": 6.116, "c": 8.773, "beta": 111.88}, "sites": [["Sr", "2e", 0.2628, 0.25, 0.7514], ["Sr", "2e", 0.6712, 0.25, 0.5902], ["V", "2a", 0, 0, 0], ["V", "2e", 0.0393, 0.25, 0.3407], ["V", "2e", 0.4434, 0.25, 0.1761], ["O", "2e", 0.1953, 0.25, 0.0575], ["O", "2e", 0.2705, 0.25, 0.4553], ["O", "2e", 0.5471, 0.25, 0.0375], ["O", "2e", 0.8183, 0.25, 0.9205], ["O", "2e", 0.9247, 0.25, 0.4701], ["O", "4f", 0.0144, 0.5117, 0.7801], ["O", "4f", 0.4889, 0.527, 0.7003], ["H", "2e", 0.7135, 0.25, 0.9621]], "relaxed_in": "r²SCAN+U (U = 1 eV on V)", "starting_structure": "a measured one from the Crystallography Open Database"}, "ground_state": {"method": "r²SCAN+U", "program": "our DFT code", "energy_above_hull_meV_per_atom": 0, "magnetic_order": "antiferromagnetic"}, "notes_on_the_results": {"notes": ["The remaining notes are on the crystal's structure and ground state.", "The electrons with a U may settle in several states, and this is the lowest that a search found in this cell."]}, "run_times": {"this_property": ["Our DFT code, r²SCAN+U single point with density of states, 2 runs (30 atoms, 48 k-points, 504-point k-mesh for the density of states, spin-polarised): 3.5 to 4.0 min each on 16 vCPUs (AMD EPYC).", "Of these, the runs added for the analysis of the shells (methods run: r²SCAN+U) used 56 vCPU-minutes.", "Of these, the runs added for the analysis of the band edges (methods run: r²SCAN+U) used 63 vCPU-minutes.", "A calculation may also rest on runs that weren't added for it."]}}